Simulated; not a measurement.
{"reaction": "GaH3(NHMe2) → GaH3 + HNMe2", "what": "Loss of NHMe2 from (dimethylamine)trihydridogallium as a neutral molecule, in the gas", "ligands": {"NHMe2": "dimethylamine"}, "about": "Each species is calculated as one uncharged molecule in vacuum, in its lowest form found, whatever its form in a real solid, liquid or vapour. Molecules are chosen to fill series, and some have never been made.", "series": ["Loss of NHMe2 from MH3(NHMe2) as a neutral molecule, in the gas", "Loss of L from GaH3L as a neutral molecule, in the gas", "Loss of NHMe2 from Ga(NHMe2)Z3 as a neutral molecule, in the gas"], "method": {"program": "The DFT code, in Gaussian basis sets, with all electrons and scalar relativity (X2C).", "structures": "Shapes, conformers and spins were searched with the learned potential OrbMol-v2. The lowest few of each spin were then relaxed in PBE0-D3(BJ), which also gave the harmonic vibrations. That used x2c-TZVPPall on C and H, and the energies' basis on other atoms.", "energies": "Single points on those structures, each with a search for lower electronic states, in x2c-TZVPPall (quadruple zeta from K on) with added diffuse functions, and with no counterpoise correction. Open shells are unrestricted, and so is a singlet where that lowers it. Each species has the spin that is lowest in ωB97M-V, which is the main method. ωB97M(2) is a double hybrid.", "CCSD(T)": "On restricted Hartree–Fock orbitals, in x2c-TZVPPall, plus MP2's change on going to x2c-QZVPPall with added diffuse functions. Hf to Hg instead have cc-pwCVTZ-PP and cc-pwCVQZ-PP, with core potentials. The valence is correlated, with any shells just under it, and the rest is frozen. It isn't extrapolated to a complete basis.", "thermal_terms": "An ideal gas at 1 bar, of rigid rotors with PBE0-D3(BJ)'s unscaled harmonic vibrations. The entropy of modes under about 100 cm⁻¹ is damped by Grimme's formula. Only one conformer counts, so entropies and free energies of floppy molecules are rough. All the methods share these terms, and the spin–orbit shift.", "charges_and_bond_orders": "Intrinsic charges and spin populations come from the DFT code's own form of intrinsic atomic orbitals, and bond orders are Wiberg–Mayer indices in similar orbitals.", "spin_orbit_coupling": "Only degenerate radicals' first-order lowering is counted, from their PBE0 orbitals, or for a free atom from the DFT code's built-in PBE atom."}, "check_against_measurements": "On 25 measured binding enthalpies of neutral ligands (mostly CO on transition metals, and amines and ethers on group 13), ωB97M-V is off by a mean of 13 kJ/mol (12%), and misses the marks that were set beforehand. Its changes between like molecules are 52% off, and 23 of the 27 clear ones have the right sign. The other methods' mean errors are PBE0-D3(BJ) 14% (a miss), r²SCAN-D4 17% (a miss), ωB97M(2) 27% (a miss), CCSD(T) 9.9% on 18. CCSD(T)'s leaves out 2 cases with a free Cu atom or opposed spins, withheld by a rule made after this check showed that such values can be far off.", "check_of_the_search": "Of 139 random reactions that were searched again, with 2.5 times the effort and other random starts, 0 of 263 species and 2 of 32 saddles came out over 4 kJ/mol lower. The largest fall in a barrier was 41 kJ/mol (13%). The reaction enthalpies moved by a mean of 0.1 kJ/mol (0.04%). That leaves out 1 whose repeat hadn't ended.", "products_less_reactants": {"enthalpy_at_298_K_kJ_per_mol": {"ωB97M-V": 102.3, "PBE0-D3(BJ)": 103.8, "r²SCAN-D4": 109.3, "ωB97M(2)": 107.6, "CCSD(T)": 109.3}, "agreement": "The 5 values agree on its sign. They span 7 kJ/mol, or 7% of ωB97M-V's.", "its_parts_kJ_per_mol": {"ωB97M-V electronic energy": 112.1, "spin–orbit shift": 0.0, "PBE0-D3(BJ) zero-point energy": -12.8, "heating to 298 K": 3.0}, "PBE0-D3(BJ)_entropy_at_298_K_J_per_mol_K": 143, "ωB97M-V_Gibbs_energy_at_1_bar_kJ_per_mol": {"298 K": 60, "500 K": 30, "700 K": 2}, "D3(BJ)_dispersion's_part_of_PBE0's_value_kJ_per_mol": 10.0}, "the_broken_bond_in_PBE0-D3(BJ)": {"ligand": "NHMe2", "distances_Å": {"Ga–N": 2.127}, "bond_order": 0.44, "relaxed_force_constant_N_per_m": 97, "ligand's_intrinsic_charge_e": 0.28, "ligand's_Bader_charge_e": 0.12, "electronic_energy_to_part_the_unrelaxed_fragments_kJ_per_mol": 131, "their_relaxation_afterwards_kJ_per_mol": {"the rest": -15, "the ligand": -2}}, "ceilings_on_the_rate": {"method": "A rough ceiling, as no path was searched: the equilibrium constant, times the rate at which the two products would rejoin if every collision of hard spheres 5 Å across did so, and at most kT/h. A barrier to rejoining, a change of spin or the need to line up makes the real rate lower, perhaps by powers of ten. It's the forward rate alone, in the high-pressure limit, so a small molecule at a reactor's pressure can be far slower, and a surface far faster. The rates aren't checked against measurements, and an error of 10 kJ/mol changes one 8-fold at 300 °C. The methods share their entropies, whose error can be tenfold too, and isn't in the spread.", "200 °C": {"log10_of_the_rate_per_s": {"ωB97M-V": 6.1, "PBE0-D3(BJ)": 5.9, "r²SCAN-D4": 5.3, "ωB97M(2)": 5.5, "CCSD(T)": 5.3}, "spread_across_methods_in_powers_of_ten": 0.8, "in_ωB97M-V": {"set_by": "the products' parting", "ΔH_kJ_per_mol": 101, "log10_of_the_prefactor_of_exp(−ΔH/RT)_per_s": 17.2}}, "300 °C": {"log10_of_the_rate_per_s": {"ωB97M-V": 8.0, "PBE0-D3(BJ)": 7.9, "r²SCAN-D4": 7.4, "ωB97M(2)": 7.5, "CCSD(T)": 7.4}, "spread_across_methods_in_powers_of_ten": 0.6, "in_ωB97M-V": {"set_by": "the products' parting", "ΔH_kJ_per_mol": 99, "log10_of_the_prefactor_of_exp(−ΔH/RT)_per_s": 17.1}}, "400 °C": {"log10_of_the_rate_per_s": {"ωB97M-V": 9.3, "PBE0-D3(BJ)": 9.2, "r²SCAN-D4": 8.8, "ωB97M(2)": 8.9, "CCSD(T)": 8.8}, "spread_across_methods_in_powers_of_ten": 0.5, "in_ωB97M-V": {"set_by": "the products' parting", "ΔH_kJ_per_mol": 98, "log10_of_the_prefactor_of_exp(−ΔH/RT)_per_s": 16.9}}}, "species": [{"species": "GaH3(NHMe2)", "name": "(dimethylamine)trihydridogallium", "formula": "C2H10GaN", "spin": "singlet", "starts_relaxed": {"by the learned potential": 32, "by DFT, until clearly higher": 1}, "in_PBE0-D3(BJ)": {"bonds_to_the_centre": [{"ligand": "H", "count": 3, "distances_Å": {"Ga–H": 1.569}, "bond_order": 0.94, "relaxed_force_constant_N_per_m": 209, "ligand's_intrinsic_charge_e": -0.18}, {"ligand": "NHMe2", "count": 1, "distances_Å": {"Ga–N": 2.127}, "bond_order": 0.44, "relaxed_force_constant_N_per_m": 97, "ligand's_intrinsic_charge_e": 0.28}], "angles_degrees": {"H–Ga–H": [118], "H–Ga–N": [98, 99]}, "centre's_charge_e": {"intrinsic": 0.27, "Bader": 1.2}, "dipole_moment_D": 4.81, "highest_filled_level_eV": -7.45, "orbital_gap_eV": 6.93, "zero_point_energy_kJ_per_mol": 305.1, "entropy_at_298_K_J_per_mol_K": 346, "strongest_harmonic_infrared_bands_[cm⁻¹,km/mol]": [[749, 386], [757, 145], [1502, 52], [1906, 624], [3038, 85]], "atoms_Å": "Ga 0.000 0.000 0.000; H -0.622 1.141 -0.879; H -0.958 -1.125 0.525; H 1.505 -0.375 -0.241; C 0.793 0.216 2.865; N 0.262 1.081 1.813; C 1.091 2.266 1.599; H 0.120 -0.627 3.013; H 0.920 0.756 3.808; H 1.760 -0.169 2.543; H -0.673 1.377 2.070; H 0.633 2.895 0.838; H 2.068 1.945 1.236; H 1.224 2.840 2.521"}}, {"species": "GaH3", "name": "gallium trihydride", "formula": "H3Ga", "spin": "singlet", "starts_relaxed": {"by the learned potential": 16, "by DFT, until clearly higher": 3}, "in_PBE0-D3(BJ)": {"bonds_to_the_centre": [{"ligand": "H", "count": 3, "distances_Å": {"Ga–H": 1.554}, "bond_order": 0.95, "relaxed_force_constant_N_per_m": 228, "ligand's_intrinsic_charge_e": -0.16}], "angles_degrees": {"H–Ga–H": [120]}, "centre's_charge_e": {"intrinsic": 0.47, "Bader": 1.18}, "dipole_moment_D": 0.0, "highest_filled_level_eV": -8.59, "orbital_gap_eV": 6.77, "zero_point_energy_kJ_per_mol": 49.2, "entropy_at_298_K_J_per_mol_K": 218, "strongest_harmonic_infrared_bands_[cm⁻¹,km/mol]": [[732, 157], [766, 275], [1989, 496]], "atoms_Å": "Ga 0.000 0.000 0.000; H 0.301 0.939 -1.200; H 1.107 -0.299 1.048; H -1.408 -0.639 0.152"}}, {"species": "HNMe2", "name": "dimethylamine", "formula": "C2H7N", "smiles": "CNC", "spin": "singlet"}], "run_times": ["search over shapes, conformers and spins, with the learned potential OrbMol-v2, 3 runs (4 to 14 atoms): 14 to 39 s each on 4 vCPUs (AMD EPYC, Intel Xeon).", "PBE0-D3(BJ) relaxations and vibrations, in the DFT code, 3 runs (4 to 14 atoms): 17 to 120 s each on 4 vCPUs (AMD EPYC).", "single points in four functionals, with PBE0's charges and bond orders, in the DFT code, 3 runs (4 to 14 atoms): 22 to 82 s each on 4 vCPUs (AMD EPYC).", "CCSD(T) in a triple-zeta basis, and MP2 in a quadruple-zeta one, in the DFT code (14 atoms): 38 s on 16 vCPUs (AMD EPYC).", "CCSD(T) in a triple-zeta basis, and MP2 in a quadruple-zeta one, in the DFT code (4 atoms): 6 s on 4 vCPUs (AMD EPYC).", "CCSD(T) in a triple-zeta basis, and MP2 in a quadruple-zeta one, in the DFT code (10 atoms): 11 s on 8 vCPUs (AMD EPYC).", "PBE0-D3(BJ) single points of the two unrelaxed fragments, in the DFT code (4 atoms): 7 s on 4 vCPUs (AMD EPYC)."]}